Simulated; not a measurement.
{"formula": "Ag3Fe(CN)6", "space_group": "P-31m", "property": "lattice thermal conductivity", "of": {"temperature_K": 300}, "method": {"name": "the phonons' Boltzmann equation by relaxation times, with three-phonon and isotope scattering but none by spins, and wave-like tunnelling between branches, on forces from r²SCAN", "program": "The DFT code and phono3py 4.13, with our own scripts for the force constants", "known_error": "In our tests near 300 K, some in PBEsol, crystals that were too anharmonic for this method or had imaginary modes came out at 0.3 to 4 times the measured value."}, "notes": ["The crystal is taken as perfectly ordered, and any mixing of its elements on one kind of site, as in a solid solution, would usually lower the conductivity, and greatly if their masses differ widely.", "Wavevectors q are in the reciprocal axes of the conventional cell.", "The remaining notes are on the crystal's structure and ground state.", "r²SCAN can choose the wrong magnetic order, or give one to a crystal that really has none."], "caution": "Some of these results are doubtful; see the notes after them.", "values": {"conductivity_W_per_m_K": null}, "structure": {"cell": {"a": 6.642, "c": 7.526}, "sites": [["Ag", "3f", 0.5, 0, 0], ["Fe", "1b", 0, 0, 0.5], ["C", "6k", 0.2245, 0, 0.3431], ["N", "6k", 0.3471, 0, 0.2334]], "relaxed_in": "r²SCAN", "starting_structure": "a calculated one from the Materials Project"}, "ground_state": {"method": "r²SCAN", "program": "dft", "energy_above_hull_meV_per_atom": 436, "magnetic_order": "ferromagnetic", "kind_of_order_is_decided_in_this_method": false}, "notes_on_the_results": {"notes": ["The conductivity isn't settled, since the fitted force constants give imaginary phonons, among them a long sound wave of 4i cm⁻¹ at q = (1/7, 0, 0) (in the Brillouin zone of P-31m), moving the atoms mostly perpendicular to c, with 60% of its kinetic energy on Ag, 16% on N, 14% on C and 11% on Fe, which may be the fit's error or a real instability.", "With the imaginary modes simply left out, phono3py gives 1.5 W/(m K) at 300 K, as a mean over directions, with principal values from 0.93 to 2.8. That is by relaxation times and tunnelling, and without four-phonon scattering. It may be far off, and counts as no value. In our test in DFT, five real crystals with modes of up to 110i cm⁻¹ came out at 0.3 to 1.9 times their measured conductivities.", "The forces are those of the ferromagnetic state that was calculated, at 0 K. Its spins then have less symmetry than the crystal, so the fit averages the force constants over their domains, and misses the harmonic forces by 6.8%. Heat that the spins carry is left out, and so is their scattering of phonons. That scattering would lower the lattice's part, above all where the spins are disordered. In our test at 300 K, MnF₂, MnO and MnTe, and NiO and Fe₂O₃ with a U, came out at 0.7 to 1.4 times their measured conductivities, but Cr₂O₃ at 3.4 times.", "In its harmonic spectrum, by frozen waves, a mode at Γ or on the zone's boundary is too soft, beside the calculation's noise, to be sure of its frequency or that it's real.", "The remaining notes are on the crystal's structure and ground state.", "The magnetic order is undecided, since the lowest states are too close to rank with confidence.", "The gap depends on the order: in r²SCAN and on the same k-points, another state, with opposed spins and no net moment, has a gap that is 0.08 eV wider.", "A distortion to a lower symmetry strains the crystal by up to 1.4% and shifts atoms by up to 0.03 Å, which is averaged out in the structure that is given.", "Without a U, the gap in r²SCAN of a compound with moments on an open d shell can be several times too narrow."]}, "run_times": {"this_property": ["Drawing of randomly displaced supercells: 2 s on 4 vCPUs (AMD EPYC).", "r²SCAN single point, 48 runs (spin-polarised): from 51 s (96 atoms, 4 k-points) to 12 min (160 atoms, 9 k-points) on 16 vCPUs (AMD EPYC), summing to 2.4 h.", "PBEsol+U single point, 4 runs (spin-polarised): from 8 s (32 atoms, 24 k-points) to 27 s (32 atoms, 80 k-points) on 16 vCPUs (AMD EPYC), summing to 62 s.", "PBEsol+U search for the lowest filling of the orbitals (32 atoms, 9 k-points, spin-polarised, light settings): 2.4 min on 4 vCPUs (AMD EPYC).", "PBEsol+U relaxation (32 atoms, 24 k-points, spin-polarised, 10 steps): 33 s on 16 vCPUs (AMD EPYC).", "PBEsol+U single point with band energies, 3 runs (16 atoms, 144 k-points, spin-polarised): from 14 s (bands at 23 k-points) to 23 s (bands at 78 k-points) on 16 vCPUs (AMD EPYC), summing to 56 s.", "PBEsol+U DFPT permittivity and Born charges with their ground state (16 atoms, 81 k-points, further k-points of its own for the field's response, spin-polarised): 3.2 min on 16 vCPUs (AMD EPYC).", "phono3py, harmonic phonons, after a fit of force constants to given forces (16 atoms, 567 q-points): 37 s on 16 vCPUs (AMD EPYC).", "phono3py, phonon Boltzmann transport by relaxation times with three-phonon scattering, after a fit of force constants to given forces (16 atoms, 567 q-points): 2.3 min on 16 vCPUs (AMD EPYC).", "Together these used 41 vCPU-hours."]}}